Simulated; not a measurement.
{"formula": "SnV2Br6", "space_group": "C2/m", "property": "refractive index and optical absorption", "method": {"name": "r²SCAN+U+rVV10 by independent particles, moved to HSE06's gap, without excitons, local fields, phonons or spin–orbit coupling", "program": "dft", "known_error": "We have no test on magnets, and in our tests on 54 other crystals with direct gaps over 1.2 eV, it missed the refractive index measured below the gap by 3% on average."}, "notes": ["In a magnet one shift for all transitions is crude, and those within an ion's own shell, which colour many such crystals, are missing. Local fields would lower the index and the absorption most for light polarised perpendicular to its layers. In our tests on four layered semiconductors, that index less the one within the layers was 0.2 to 0.6 too high, so a large birefringence may be half the real one, and a small one many times too small or of the wrong sign.", "The onsets share the error of HSE06's gap. In our tests on 44 magnetic insulators of 3d metals, HSE06 missed the measured gap, mostly an edge of absorption, by 0.7 eV on average, and was usually too wide.", "Coordinates of k are in the reciprocal axes of the conventional cell.", "The remaining notes are on the crystal's structure and ground state.", "In our tests on five chlorides and bromides, the gap in r²SCAN with a U was up to 1.5 eV too narrow.", "r²SCAN+U+rVV10 can choose the wrong magnetic order, or give one to a crystal that really has none."], "structure": {"cell": {"a": 14.521, "b": 3.915, "c": 9.343, "beta": 103.11}, "sites": [["Sn", "2a", 0, 0, 0], ["V", "4i", 0.3265, 0, 0.6562], ["Br", "4i", 0.0455, 0, 0.3268], ["Br", "4i", 0.3014, 0, 0.3663], ["Br", "4i", 0.3441, 0, 0.9461]], "relaxed_in": "r²SCAN+U+rVV10 (U = 1 eV on V)", "starting_structure": "a calculated one from the Alexandria database"}, "values": {"refractive_index_at_long_wavelengths": 2.1, "electronic_permittivity": 4.42, "refractive_index_at_589_nm": 2.19, "refractive_index_at_589_nm_by_polarisation": {"at 38° from c": 2.12, "along b": 2.2, "at 51° from a": 2.25}, "birefringence_at_long_wavelengths": 0.115, "birefringence_at_589_nm": 0.129, "abbe_number": 16, "onset_of_direct_absorption_at_1_per_μm_eV": 3.25, "onset_above_band_gap_eV": 0.23, "onset_of_direct_absorption_at_10_per_μm_eV": 3.99, "direct_absorption_at_589_nm_per_μm": 0, "efficiency_of_an_ideal_solar_cell_0.5_μm_thick_by_direct_absorption_percent": 2.4}, "ground_state": {"method": "r²SCAN+U+rVV10", "program": "dft", "energy_above_hull_meV_per_atom": 42, "magnetic_order": "antiferromagnetic"}, "notes_on_the_results": {"notes": ["Every transition is moved up by 0.66 eV, which makes the least direct gap 3.20 eV, as in HSE06. The band gap in HSE06 is 3.02 eV, and without phonons nothing is absorbed between the two.", "The transition across r²SCAN+U+rVV10's least direct gap, at the zone-boundary point k = (1, 0, 0), is weak: its Kane energy 2|p|²/m is 0.17 eV, as a mean over polarisations. The first transition at that point whose mean Kane energy is 1 eV or more lies 1.48 eV higher.", "Some polarisation reaches 1 per μm at 3.22 eV, and at 3.30 eV all of them do, a spread of 0.08 eV. The first polarisation lies at 13° from a and the last at 38° from a, 51° apart.", "Up to 10 eV, the mean ε₂, smoothed by 0.1 eV, has peaks of 6.8 at 6.0 eV and 6.3 at 7.2 eV.", "Sunlight (AM1.5G) offers 1.8 mA/cm² above the band gap of 3.02 eV, of which a film 500 nm thick on a mirror, with no reflection at its front, absorbs 1.0 by direct transitions. With only the radiative loss of a perfect absorber with that gap, a film's efficiency would be 2.4%."]}, "run_times": {"this_property": ["HSE06 single point with band energies (9 atoms, 36 k-points, bands at 7 k-points, spin-polarised): 60 s on 16 vCPUs (Intel Xeon).", "r²SCAN+U+rVV10 single point with independent-particle optics (9 atoms, 144 k-points, 72-point k-mesh for the optics, 98 bands, k·p interpolation between the k-points, spin-polarised): 53 s on 16 vCPUs (Intel Xeon).", "r²SCAN+U+rVV10 single point with independent-particle optics (9 atoms, 144 k-points, 1 k-point for the optics, 30 empty bands, spin-polarised): 78 s on 16 vCPUs (Intel Xeon).", "Together these used 51 vCPU-minutes."]}}